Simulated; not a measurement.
{"formula": "Hg3(AsO4)Cl", "space_group": "P2_13", "property": "Bader charges", "method": {"name": "r²SCAN, with Bader's analysis of the density", "program": "our DFT code", "known_error": "In our tests on over 100 crystals, our DFT code's and VASP's mean charges of an element differed by 0.01 e in the median, and by about 0.3 e at most, in perchlorates, where our DFT code's match a calculation with all the electrons."}, "notes": ["A Bader charge is not an oxidation state: in a salt it's usually smaller, and in an alloy it also counts how the atoms share the space.", "Our own script averages the atoms' charges, and gives any maximum of the density on a bond between two like atoms of a non-metal or metalloid to those atoms.", "The values leave out spin–orbit coupling.", "The remaining notes are on the crystal's structure and ground state.", "The gap in r²SCAN is typically 20 to 30% too narrow, by our tests."], "values": {"mean_charges_e": {"Hg": 0.81, "As": 2.78, "O": -1.16, "Cl": -0.6}, "mean_basin_volumes_Å3": {"Hg": 20.5, "As": 7.7, "O": 14.0, "Cl": 26.4}}, "structure": {"cell": {"a": 8.464}, "sites": [["Hg", "12b", 0.0539, 0.3995, 0.3542], ["As", "4a", 0.4807, 0.4807, 0.4807], ["O", "4a", 0.3665, 0.3665, 0.3665], ["O", "12b", 0.1006, 0.1264, 0.3965], ["Cl", "4a", 0.7336, 0.7336, 0.7336]], "relaxed_in": "r²SCAN", "starting_structure": "a measured one from the Crystallography Open Database"}, "ground_state": {"method": "r²SCAN", "program": "our DFT code", "energy_above_hull_meV_per_atom": 0, "magnetic_order": "none"}, "run_times": {"this_property": ["Our DFT code, r²SCAN single point with Bader charges (36 atoms, 5×5×5 k-mesh): 25 s on 16 vCPUs (AMD EPYC)."]}}